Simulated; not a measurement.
{"formula": "MgFe2(PO4)2", "space_group": "P1", "property": "vacancy", "of": {"defect": "P vacancy", "charge": 0}, "method": {"name": "r²SCAN+U (U = 2.5 eV on Fe) supercell, relaxed in a fixed cell", "program": "dft", "known_error": ""}, "notes": ["Only the neutral defect was calculated, though in a crystal with a gap a charged one may cost less.", "An element's sites are numbered in the order in which the structure lists them.", "The remaining notes are on the crystal's structure and ground state.", "In our tests on oxides, the gap in r²SCAN with a U missed measured ones by 0.5 eV on average, and was about as often too wide as too narrow.", "r²SCAN+U can choose the wrong magnetic order, or give one to a crystal that really has none."], "values": {"formation_energy_with_its_atom_put_in_its_element_eV": null, "element_as": null, "change_of_net_moment_muB": null}, "structure": {"cell": {"a": 4.986, "b": 5.132, "c": 6.54, "alpha": 74.91, "beta": 87.43, "gamma": 67.2}, "sites": [["Mg", "1a", 0, 0, 0], ["Fe", "1a", 0.2293, 0.2887, 0.3586], ["Fe", "1a", 0.6544, 0.7954, 0.747], ["P", "1a", 0.3198, 0.4079, 0.8433], ["P", "1a", 0.5993, 0.6791, 0.2756], ["O", "1a", 0.1148, 0.7362, 0.7689], ["O", "1a", 0.1995, 0.2625, 0.0402], ["O", "1a", 0.3011, 0.6762, 0.2246], ["O", "1a", 0.333, 0.2319, 0.6812], ["O", "1a", 0.5612, 0.8789, 0.4261], ["O", "1a", 0.6327, 0.3889, 0.8812], ["O", "1a", 0.7178, 0.8057, 0.0682], ["O", "1a", 0.8104, 0.3692, 0.3843]], "relaxed_in": "r²SCAN+U (U = 2.5 eV on Fe)", "starting_structure": "a calculated one from the Materials Project"}, "ground_state": {"method": "r²SCAN+U", "program": "dft", "energy_above_hull_meV_per_atom": 37, "magnetic_order": "antiferromagnetic"}, "notes_on_the_results": {"notes": ["Its energy isn't settled. Of the 58 atoms over 5.0 Å away, it moves 2 by more than the 0.5 Å that is allowed. The largest such move is Fe's 0.55 Å, so the supercell may be too small for it, or the crystal unstable. It changes how the orbitals are filled over 5.0 Å away, so the supercell has left the crystal's state. In a supercell of 104 atoms that repeats every 10.3 Å, the calculation gave 6.69 eV for the vacancy on P1, against black P (space group Cmce; measured enthalpies usually start from red P or else from white P, which lies higher). The cell's net moment changed by 1.00 μB. A lone vacancy's energy in this crystal may be very different, so nothing here counts as a value. A learned potential (PET-OMat) gave DFT its first guess. Ten further starting structures for DFT, on one of the sites, had a new bond or two between the vacancy's anions, or one anion moved into the empty site. Those gave no clearly lower form."]}, "run_times": {"this_property": ["The learned potential PET-OMat, relaxations of a supercell with a vacancy (103 atoms, 2 defect positions): 4.8 min on 16 vCPUs (AMD EPYC).", "r²SCAN+U relaxation in a fixed cell, 13 runs (8 k-points, spin-polarised): from 5.6 min (104 atoms, 8 steps) to 26 min (103 atoms, 25 steps) on 16 vCPUs, summing to 2.7 h.", "r²SCAN+U single point, 4 runs (spin-polarised): from 20 s (26 atoms, 72 k-points) to 3.3 min (103 atoms, 8 k-points) on 16 vCPUs, summing to 6.2 min.", "Together these used 46 vCPU-hours.", "Its runs, timed or not, include those on the perfect crystal, but not any shared ones behind its element's energy."]}}